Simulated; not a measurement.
{"formula": "V9S8", "space_group": "P1", "property": "refractive index and optical absorption", "method": {"name": "r²SCAN by independent particles, moved to HSE06's gap, without excitons, local fields, phonons or spin–orbit coupling", "program": "dft", "known_error": "We have no test on magnets, and in our tests on 54 other crystals with direct gaps over 1.2 eV, it missed the refractive index measured below the gap by 3% on average."}, "notes": ["HSE06 can open a false gap in a magnetic chalcogenide, pnictide or intermetallic compound of V, Cr, Fe, Co or Ni that is really a metal, or make a real gap far too wide: in one of our tests three times the measured one.", "The onsets share the error of HSE06's gap. In our tests on 44 magnetic insulators of 3d metals, HSE06 missed the measured gap, mostly an edge of absorption, by 0.7 eV on average, and was usually too wide.", "The remaining notes are on the crystal's structure and ground state.", "r²SCAN can choose the wrong magnetic order, or give one to a crystal that really has none."], "caution": "Some of these results are doubtful; see the notes after them.", "values": {"refractive_index_at_long_wavelengths": 4.42, "electronic_permittivity": 19.5, "refractive_index_at_589_nm": 3.82, "refractive_index_at_589_nm_by_polarisation": {"at 9° from c": 3.82, "at 31° from a": 3.81, "at 40° from b": 3.9}, "birefringence_at_long_wavelengths": 1.163, "birefringence_at_589_nm": 0.087, "abbe_number": null, "onset_of_direct_absorption_at_1_per_μm_eV": 0.78, "onset_above_band_gap_eV": 0.05, "onset_of_direct_absorption_at_10_per_μm_eV": 0.87, "direct_absorption_at_589_nm_per_μm": 43, "efficiency_of_an_ideal_solar_cell_0.5_μm_thick_by_direct_absorption_percent": 23.3}, "structure": {"cell": {"a": 6.947, "b": 6.458, "c": 6.728, "alpha": 88.11, "beta": 75.08, "gamma": 74.64}, "sites": [["V", "1a", 0, 0, 0], ["V", "1a", 0.0207, 0.6433, 0.2393], ["V", "1a", 0.1453, 0.8147, 0.6089], ["V", "1a", 0.1752, 0.4517, 0.8481], ["V", "1a", 0.3626, 0.7282, 0.9238], ["V", "1a", 0.4865, 1.038, 0.0081], ["V", "1a", 0.5304, 0.6465, 0.2426], ["V", "1a", 0.6465, 0.819, 0.6034], ["V", "1a", 0.8101, 0.7211, 0.9191], ["S", "1a", 0.203, 0.9343, 0.2609], ["S", "1a", 0.3031, 0.0691, 0.7361], ["S", "1a", 0.3632, 0.4104, 0.1227], ["S", "1a", 0.4692, 0.5412, 0.5938], ["S", "1a", 0.6993, 0.9294, 0.2544], ["S", "1a", 0.7927, 0.0637, 0.744], ["S", "1a", 0.8723, 0.3952, 0.1158], ["S", "1a", 0.9733, 0.5381, 0.5865]], "relaxed_in": "r²SCAN", "starting_structure": "a guess, made by putting other elements into another crystal's structure, and relaxing or resizing it with learned potentials"}, "ground_state": {"method": "r²SCAN", "program": "dft", "energy_above_hull_meV_per_atom": 139, "magnetic_order": "antiferromagnetic"}, "notes_on_the_results": {"notes": ["Every transition is moved up by 0.62 eV, which makes the least direct gap 0.78 eV, as in HSE06. The band gap in HSE06 is 0.73 eV, and without phonons nothing is absorbed between the two.", "The transition across r²SCAN's least direct gap is weak: its Kane energy 2|p|²/m is 0.05 eV, as a mean over polarisations. No transition at that point up to 3.0 eV higher has a mean Kane energy of 1 eV. But absorption is strong just above that gap, so the transition across the least direct gap doesn't describe the edge.", "Some polarisation reaches 1 per μm at 0.78 eV, and at 0.86 eV all of them do, a spread of 0.08 eV. The first polarisation lies at 22° from a and the last nearly perpendicular to the ac plane, 89° apart.", "Up to 8 eV, the mean ε₂, smoothed, has peaks of 14 at 1.3 eV and 15 at 2.1 eV.", "Light of 589 nm lies above the direct gap, so the index there is the real part of a complex one, which we haven't tested and which can change fast with the wavelength. The mean index doesn't rise from 656 nm to 486, where it is 4.02 and 3.28, so it has no Abbe number.", "Sunlight (AM1.5G) offers 58.7 mA/cm² above the band gap of 0.73 eV, of which a film 500 nm thick on a mirror, with no reflection at its front, absorbs 55.7. With only the radiative loss of a perfect absorber with that gap, a film's efficiency would be 23.3%. That is as uncertain as the absorption near the edge.", "The shift exceeds the gap that it corrects, so the strength of the absorption near the edge is uncertain. Where that absorption is strong, the index is uncertain too, even at long wavelengths. In a magnet one shift for all transitions is crude, and those within an ion's own shell, which colour many such crystals, are missing.", "The remaining notes are on the crystal's structure and ground state.", "The crystal's relaxation moved far from the starting structure.", "Calculated moments can open a gap as narrow as this crystal's in one that is really a metal, as r²SCAN's do in TaSe₂, though a real gap may also be wider."]}, "run_times": {"this_property": ["HSE06 single point with band energies, 3 runs (34 atoms, 18 k-points, spin-polarised): from 10 min to 16 min (both of those: bands at 5 k-points) on 32 vCPUs (AMD EPYC), summing to 40 min.", "PBEsol+U single point, 2 runs (34 atoms, 6 k-points, spin-polarised): 44 to 81 s each on 4 vCPUs (AMD EPYC).", "PBEsol+U search for the lowest filling of the orbitals (34 atoms, 6 k-points, spin-polarised, light settings): 41 s on 4 vCPUs (AMD EPYC).", "r²SCAN single point with independent-particle optics (34 atoms, 192 k-points, 204 empty bands, spin-polarised): 65 min on 32 vCPUs (AMD EPYC).", "r²SCAN single point with independent-particle optics (34 atoms, 192 k-points, 1 k-point for the optics, 130 empty bands, spin-polarised): 33 min on 16 vCPUs (AMD EPYC).", "Together these used 65 vCPU-hours."]}}